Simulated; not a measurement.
{"formula": "C14H8Br2N2O2Re", "space_group": "P-1", "property": "relaxed structure and formation energy", "method": {"name": "r²SCAN+rVV10", "program": "dft", "known_error": "On molecular and organic crystals with hydrogen in our tests, none with a Hubbard U, it put 14 formation energies 0.1 eV per atom below their measured enthalpies, and made volumes 5% too small, on average. Its competing phases and elements may have used any of our builds. Put on one zero, their energies agreed within 0.13 meV per atom in nine of ten, but about one magnetic run in fifty ended in another state."}, "notes": ["The values with spin–orbit coupling rest on a further run, with no atom moved and the spins started along c. All the others leave it out.", "The hull is built from a list of measured and predicted phases of these elements, in the same method. Most of those were relaxed by a learned potential and then loosely by DFT, which in a few left the potential's cell as it was.", "In our tests the cohesive energies of 22 transition metals missed by 0.4 eV per atom on average, and a compound carries its elements' errors in proportion.", "The formation energy leaves out zero-point energy, which matters with so much hydrogen.", "The cohesive energy is relative to free atoms, and not to free molecules.", "An organic compound can lie far above the hull and still keep, since its bonds change only over high barriers.", "The groups are judged by their atoms' distances, and leave out bonds to metals.", "A label such as N1 counts that element's sites, in the structure's order.", "The formation energy is relative to N₂ molecules, H₂ molecules, hcp Re, graphite, O₂ molecules and solid Br₂.", "Our list of phases has no other structure of this formula, so none was compared.", "Without a U, the gap in r²SCAN+rVV10 of a compound with moments on an open d shell can be several times too narrow.", "The magnetic orders were compared without spin–orbit coupling, which is strong on Re, and can change which is lowest.", "r²SCAN+rVV10 can choose the wrong magnetic order, or give one to a crystal that really has none."], "caution": "Some of these results are doubtful; see the notes after them.", "structure": {"cell": {"a": 6.621, "b": 9.219, "c": 12.529, "alpha": 109.37, "beta": 99.72, "gamma": 92.34}, "sites": [["N", "2i", 0.062, 0.0734, 0.3148], ["N", "2i", 0.3741, 0.041, 0.2034], ["H", "2i", 0.0671, 0.4552, 0.8135], ["H", "2i", 0.1129, 0.7896, 0.5784], ["H", "2i", 0.2134, 0.5148, 0.0787], ["H", "2i", 0.2579, 0.2792, 0.6699], ["H", "2i", 0.2811, 0.1164, 0.9572], ["H", "2i", 0.3176, 0.0091, 0.5615], ["H", "2i", 0.3816, 0.8651, 0.8437], ["H", "2i", 0.4852, 0.3602, 0.9743], ["Re", "2i", 0.2561, 0.2534, 0.2926], ["C", "2i", 0.0157, 0.2051, 0.7423], ["C", "2i", 0.0271, 0.6456, 0.1896], ["C", "2i", 0.086, 0.9075, 0.6233], ["C", "2i", 0.0999, 0.9266, 0.2578], ["C", "2i", 0.1268, 0.4348, 0.3649], ["C", "2i", 0.1687, 0.1811, 0.6747], ["C", "2i", 0.1833, 0.6292, 0.13], ["C", "2i", 0.2018, 0.0321, 0.6148], ["C", "2i", 0.2651, 0.9092, 0.1972], ["C", "2i", 0.3101, 0.7605, 0.134], ["C", "2i", 0.4117, 0.1143, 0.915], ["C", "2i", 0.4406, 0.3905, 0.2615], ["C", "2i", 0.4674, 0.9716, 0.8509], ["C", "2i", 0.4763, 0.7518, 0.0765], ["O", "2i", 0.0437, 0.5419, 0.4032], ["O", "2i", 0.4463, 0.5322, 0.7633], ["Br", "2i", 0.0015, 0.2102, 0.1064], ["Br", "2i", 0.4735, 0.2674, 0.4812]], "relaxed_in": "r²SCAN+rVV10", "before_relaxation": {"source": "a measured one from the Crystallography Open Database", "space_group": "P-1", "cell": {"a": 6.664, "b": 9.322, "c": 12.685, "alpha": 108.99, "beta": 98.68, "gamma": 93.26}, "sites": [["N", "2i", 0.0617, 0.0734, 0.3134], ["N", "2i", 0.374, 0.0413, 0.2024], ["H", "2i", 0.0562, 0.4398, 0.8137], ["H", "2i", 0.1139, 0.8098, 0.5847], ["H", "2i", 0.2015, 0.5339, 0.0876], ["H", "2i", 0.2486, 0.2633, 0.6685], ["H", "2i", 0.2989, 0.1187, 0.9501], ["H", "2i", 0.3031, 0.016, 0.5686], ["H", "2i", 0.3893, 0.8805, 0.8477], ["H", "2i", 0.4924, 0.3404, 0.9671], ["Re", "2i", 0.2582, 0.2516, 0.2912], ["C", "2i", 0.0171, 0.2024, 0.7418], ["C", "2i", 0.0261, 0.6487, 0.1897], ["C", "2i", 0.0864, 0.9101, 0.6244], ["C", "2i", 0.0975, 0.9266, 0.2567], ["C", "2i", 0.1275, 0.4327, 0.3661], ["C", "2i", 0.1694, 0.1787, 0.6737], ["C", "2i", 0.1777, 0.6333, 0.1316], ["C", "2i", 0.2019, 0.0332, 0.6153], ["C", "2i", 0.262, 0.9106, 0.1956], ["C", "2i", 0.3069, 0.7632, 0.1336], ["C", "2i", 0.4145, 0.1139, 0.9139], ["C", "2i", 0.4582, 0.3941, 0.2586], ["C", "2i", 0.4682, 0.9708, 0.8514], ["C", "2i", 0.4736, 0.7557, 0.0771], ["O", "2i", 0.0522, 0.5354, 0.4031], ["O", "2i", 0.4452, 0.5379, 0.7612], ["Br", "2i", 0.0127, 0.2144, 0.1088], ["Br", "2i", 0.472, 0.2637, 0.474]]}}, "values": {"formation_energy_eV_per_atom": -0.176, "energy_above_hull_meV_per_atom": 247, "cohesive_energy_eV_per_atom": 5.45, "band_gap_eV": 0.59, "gap_is_direct": true, "least_direct_gap_eV": 0.59, "density_g_per_cm3": 2.73, "volume_Å3_per_atom": 12.19, "magnetic_order": "antiferromagnetic", "kind_of_order_is_decided_in_this_method": false, "net_moment_μB_per_formula_unit": 0.0, "formation_energy_with_spin_orbit_eV_per_atom": -0.173, "band_gap_with_spin_orbit_eV": 0.59, "covalent_groups_of_non_metals_per_formula_unit": {"C12H8N2": 1, "CO": 2}, "dimensions_of_bonding": 0, "is_polar": false, "nearest_neighbours_Å": {"H–C": 1.08, "C–O": 1.15, "N–C": 1.33, "C–C": 1.36, "Re–C": 1.9, "Re–Br": 2.51}, "neighbours": {"N1 and N2": "2 C at 1.33 to 1.36 Å (118° apart) and 1 Re at 2.16 to 2.18 Å", "H1, H2, H3, H4, H5, H6, H7 and H8": "1 C at 1.08 Å", "Re": "2 C at 1.90 and 1.93 Å (86° apart), 2 N at 2.16 and 2.18 Å and 2 Br at 2.51 and 2.54 Å [ReC₂N₂Br₂ octahedron, angles 76 to 101°]", "C1 and C10": "3 C at 1.40 to 1.43 Å", "C2, C6, C7, C8, C11 and C14": "1 H at 1.08 Å and 2 C at 1.36 to 1.43 Å (C–C–C 119 to 121°)", "C3 and C13": "1 H at 1.08 Å, 1 N at 1.33 Å and 1 C at 1.40 Å (N–C–C 122 to 123°)", "C4 and C9": "1 N at 1.36 Å and 2 C at 1.41 to 1.42 Å", "C5 and C12": "1 O at 1.15 to 1.16 Å and 1 Re at 1.90 to 1.93 Å (O–C–Re 176 to 177°)", "O1 and O2": "1 C at 1.15 to 1.16 Å", "Br1 and Br2": "1 Re at 2.51 to 2.54 Å"}, "lowest_mixture_of_other_formulas": [{"formula": "C", "share_of_atoms": 0.483}, {"formula": "NH4Br", "space_group": "P-43m", "share_of_atoms": 0.414, "formation_energy_eV_per_atom": -0.6, "structure_is_from": "the Materials Project"}, {"formula": "ReO2", "space_group": "Pbcn", "share_of_atoms": 0.103, "formation_energy_eV_per_atom": -1.69, "structure_is_from": "the Materials Project"}], "energy_above_that_mixture_meV_per_atom": 247}, "measured": ["Measured at 183 K: a = 6.664 Å, b = 9.322 Å, c = 12.685 Å, α = 108.99°, β = 98.68° and γ = 93.26° (Inorganic Chemistry, 2009; COD 4303181). The relaxed volume is 3.4% smaller. In the measured cell, the relaxed fractional coordinates put every atom but H within 0.14 Å of its measured place, and every H within 0.21 Å. A measured place of H is often rough, above all where it was found with X-rays, which hardly see H and put it too near the atom that it is bonded to. One C atom's nearest neighbours in the measured crystal include O at 0.99 Å, and in the relaxed one those two lie 1.16 Å apart."], "notes_on_the_results": {"notes": ["DFT reaches this structure both by itself and after a learned potential has taken the relaxation's first steps. No distortion of lower symmetry was looked for, except any that an order of spins or orbitals brings, so the crystal may be unstable against one.", "The lowest orders that were compared lie within 1 meV per magnetic atom of each other, so in this method the crystal would order only below about 10 K, if at all, unless other pairs of spins couple more strongly.", "The strongest bonds, judged by their lengths, form separate ReC₁₄O₂N₂H₈Br₂ groups, and the shortest contact between those is H–O at 2.41 Å. Between atoms other than H it is O–O at 2.91 Å.", "The magnetic order is undecided, since the lowest states are too close to rank with confidence.", "The gap depends on the order: in r²SCAN+rVV10 and on the same k-points, another state, with a net moment of 1.0 μB per formula unit, has a gap that is 0.13 eV narrower.", "The band gap is direct, at the zone-boundary point k = (0, 0, 0.5). The conduction bands are as low at Γ, to within 0.01 eV. Here k is in the reciprocal axes of the conventional cell."]}, "run_times": {"relaxation_and_ground_state": ["The learned potential PET-MAD, first guess at the structure, which DFT may not use (58 atoms): 51 s on 4 vCPUs (AMD EPYC).", "r²SCAN+rVV10 single point, 27 runs: from 6 s (58 atoms, 24 k-points, light settings) to 2.1 min (58 atoms, 96 k-points, spin-polarised) on 16 vCPUs, summing to 14 min.", "r²SCAN+rVV10 relaxation, 5 runs (58 atoms, spin-polarised): from 22 s (36 k-points, 2 steps) to 92 s (30 k-points, 13 steps) on 16 vCPUs, summing to 4.8 min.", "r²SCAN+rVV10 single point with band energies, 3 runs (58 atoms, spin-polarised): from 33 s (24 k-points, bands at 14 k-points) to 3.1 min (60 k-points, bands at 38 k-points) on 16 vCPUs, summing to 6.7 min.", "r²SCAN+rVV10+SOC single point with band energies (58 atoms, 24 k-points, bands at 14 k-points): 83 s on 16 vCPUs (AMD EPYC).", "Together these used 7.1 vCPU-hours."]}}